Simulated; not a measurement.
{"formula": "Zr4C2BiP", "space_group": "P-6m2", "property": "vacancy", "of": {"defect": "Bi vacancy", "charge": 0}, "method": {"name": "r²SCAN supercell, relaxed in a fixed cell", "program": "dft", "known_error": "In 25 pure metals the vacancy's energy was 0.3 eV from the measured one on average and up to 1.1 eV off; no alloy or metallic compound was checked, and of magnetic compounds only two oxides, whose O vacancies were 0.3 and 0.9 eV too high."}, "notes": ["It is in a supercell of 72 atoms that repeats every 10.4 Å.", "In the compound the chemical potential of Bi is at most its element's, and wherever it is lower, the vacancy costs less by as much.", "The values leave out spin–orbit coupling."], "caution": "Some of these results are doubtful; see the notes after them.", "structure": {"cell": {"a": 3.456, "c": 13.381}, "sites": [["Zr", "2g", 0, 0, 0.3674], ["Zr", "2h", "1/3", "2/3", 0.1819], ["C", "2i", "2/3", "1/3", 0.2709], ["Bi", "1a", 0, 0, 0], ["P", "1d", "1/3", "2/3", 0.5]], "relaxed_in": "r²SCAN", "starting_structure": "a calculated one from the Open Quantum Materials Database"}, "values": {"formation_energy_with_its_atom_put_in_its_element_eV": 0.87, "the_same_with_no_atom_moved_eV": 1.17, "element_as": "rhombohedral Bi (space group R-3m)", "change_of_net_moment_muB": null}, "ground_state": {"method": "r²SCAN", "program": "dft", "energy_above_hull_meV_per_atom": 58, "magnetic_order": "none"}, "notes_on_the_results": {"notes": ["Relaxing moves the nearest atoms: 6 Zr by under 0.01 Å; 6 Bi by 0.13 Å inwards.", "A learned potential (PET-OMat) gave DFT its first guess, and found no other low minimum by pushing the atoms around this vacancy.", "It came out with a moment of 1.6 μB, which isn't settled, since r²SCAN gives false moments to some non-magnetic metals."]}, "run_times": {"this_property": ["The learned potential PET-OMat, relaxations of a supercell with a vacancy (71 atoms, 1 defect position): 36 s on 16 vCPUs (AMD EPYC).", "r²SCAN relaxation in a fixed cell, 3 runs (18 k-points): from 30 s (72 atoms, 5 steps) to 54 s (71 atoms, spin-polarised, 4 steps) on 16 vCPUs (AMD EPYC), summing to 2.1 min.", "r²SCAN single point, 6 runs (71 atoms, spin-polarised): from 45 s (18 k-points) to 3.6 min (180 k-points) on 16 vCPUs, summing to 10 min.", "r²SCAN single point, 2 runs (8 atoms): 6 s (162 k-points) and 17 s (1,620 k-points) on 4 vCPUs (AMD EPYC).", "Together these used 3.4 vCPU-hours.", "Its runs, timed or not, include those on the perfect crystal, but not any shared ones behind its element's energy."]}}